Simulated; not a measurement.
{"formula": "Ti6CuZn5", "space_group": "Cmmm", "property": "a calculation that gave no result", "of": {"calculation": "magnetocrystalline anisotropy", "settings": {"functional": "r2SCAN", "self-consistent": false}}, "method": {"name": "magnetocrystalline anisotropy, for the crystal as relaxed in r²SCAN", "program": "dft"}, "notes": ["The remaining notes are on the crystal's structure and ground state.", "r²SCAN can give a metal moments that are too large, or that the real one lacks, and can choose the wrong order."], "structure": {"cell": {"a": 4.359, "b": 13.074, "c": 6.421}, "sites": [["Ti", "4k", 0, 0, 0.2455], ["Ti", "8n", 0, 0.3356, 0.2468], ["Cu", "2b", 0.5, 0, 0], ["Zn", "2c", 0.5, 0, 0.5], ["Zn", "4i", 0, 0.1672, 0], ["Zn", "4j", 0, 0.1683, 0.5]], "relaxed_in": "r²SCAN", "starting_structure": "a calculated one from the Alexandria database"}, "ground_state": {"method": "r²SCAN", "program": "dft", "energy_above_hull_meV_per_atom": 39, "magnetic_order": "antiferromagnetic"}, "notes_on_the_results": {"notes": ["The anisotropy is not settled, since the spins' response to spin–orbit coupling could not be solved."]}, "run_times": {"this_calculation": ["r²SCAN single point with force-theorem magnetic anisotropy, stopped by an error (12 atoms, 300 k-points, spin-polarised): 1.7 min on 16 vCPUs (AMD EPYC)."]}}